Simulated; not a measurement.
{"formula": "RhPt3In", "space_group": "Cmcm", "property": "orbital make-up of the electronic states", "method": {"name": "r²SCAN, with Löwdin's projections of the states", "program": "our DFT code", "known_error": "In our tests on 61 crystals, our DFT code and VASP agreed within 0.05 eV on a centre and 1 point on a share nine times in ten, but another choice of orbitals often changes a share by 10 to 60% of itself, and typically moves a centre by 0.1 eV, or by 0.3 for an early metal's d and 0.7 for a metal's p."}, "notes": ["Our DFT code projects the states on free atoms' orbitals, made orthogonal by Löwdin's method, and our own script averages over energy, so counts and shares are approximate.", "A shell's centre is the mean energy of the middle 80% of its filled states, over all its element's atoms, and its marks are the means around their 10% and 90% points. Its count includes its share of the bonds, so a formally empty shell has one too.", "Energies are from the Fermi level, and states are counted down to −12 eV, or −17 for In 5s and In 5p. A shell may have gaps between its marks, so its centre is a mean and needn't be a level. Weight in a distant band can pull a mark far out, and the centre too.", "Densities of states are of both spins, and are converged to about 5%, except beside narrow peaks and in dips. Those at the Fermi level are averaged over about 0.1 eV, so beside a steep edge they take in its tail.", "The rest of the states lies in shells that aren't named, such as most elements' outer s, or in no orbital, as between the atoms. Most metals' empty p shells aren't projected on, so their neighbours' counts and shares take in part of that weight.", "These states are calculated without spin–orbit coupling, which would split In 5p and Pt 5d.", "The remaining notes are on the crystal's structure and ground state.", "The magnetic orders were compared without spin–orbit coupling, which is strong on Rh, and can change which is lowest.", "r²SCAN can give a metal moments that are too large, or that the real one lacks, and can choose the wrong order."], "values": {"filled_shells": {"Rh 4d": {"electrons_per_atom": 8.3, "centre_eV": -2.33, "lower_mark_eV": -5.0, "upper_mark_eV": -0.5}, "Pt 5d": {"electrons_per_atom": 9.0, "centre_eV": -3.32, "lower_mark_eV": -5.7, "upper_mark_eV": -0.9}, "In 5s": {"electrons_per_atom": 1.1, "centre_eV": -7.03, "lower_mark_eV": -9.0, "upper_mark_eV": -2.2}, "In 5p": {"electrons_per_atom": 2.1, "centre_eV": -4.47, "lower_mark_eV": -7.2, "upper_mark_eV": -1.6}}, "states_at_the_fermi_level_per_eV_per_atom": 0.7, "mean_states_per_eV_per_atom_in_ranges_from_the_fermi_level": {"−1.5 to 0 eV": 1.2, "−0.3 to 0 eV": 0.9, "0 to 0.3 eV": 0.66, "0 to 1.5 eV": 0.49}, "shares_at_the_fermi_level_percent": {"Pt 5d": 56, "Rh 4d": 33, "In 5p": 3, "In 5s": 2, "the rest": 6}, "states_at_the_fermi_level_per_eV_per_atom_of_its_element": {"Rh 4d": 1.15, "Pt 5d": 0.65, "In 5s": 0.065, "In 5p": 0.11}}, "structure": {"cell": {"a": 3.957, "b": 19.992, "c": 3.981}, "sites": [["Rh", "4c", 0, 0.1505, 0.25], ["Pt", "4c", 0, 0.5514, 0.25], ["Pt", "4c", 0, 0.7492, 0.25], ["Pt", "4c", 0, 0.951, 0.25], ["In", "4c", 0, 0.3515, 0.25]], "relaxed_in": "r²SCAN", "starting_structure": "a calculated one from the Alexandria database"}, "ground_state": {"method": "r²SCAN", "program": "our DFT code", "energy_above_hull_meV_per_atom": 59, "magnetic_order": "antiferromagnetic"}, "notes_on_the_results": {"notes": ["Within 1.5 eV of the Fermi level the density of states, per eV and atom and averaged over about 0.1 eV, is highest (1.65) at −1.05 eV. Within 1.5 eV of the Fermi level it is lowest (0.29) at the upper end of that range.", "The remaining notes are on the crystal's structure and ground state.", "Spin–orbit coupling takes the ground state's largest spin moment from 0.50 to 0.33 μB."]}, "run_times": {"this_property": ["Our DFT code, r²SCAN single point with density of states (20 atoms, 243 k-points, 1,156-point k-mesh for the density of states, spin-polarised): 83 s on 16 vCPUs (AMD EPYC)."]}}